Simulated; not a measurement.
{"formula": "LaGeS3", "space_group": "Pna2_1", "property": "plasma frequency and Fermi velocity", "method": {"name": "r²SCAN", "program": "The DFT code and BoltzTraP2 26.3.1", "known_error": "In our tests on 28 metals, its plasma frequencies missed the measured ones by 13% in the median and were mostly too high, most of all in the magnets Fe and FeSn, at 1.7 and 2.6 times the measured."}, "notes": ["The sums over the Fermi surface are at 300 K, without spin–orbit coupling. The plasma frequency is Drude's, unscreened. All electrons are taken to have one mean free path λ, which isn't calculated. Correlations that make electrons heavier are left out."], "caution": "Some of these results are doubtful; see the notes after them.", "structure": {"cell": {"a": 7.864, "b": 6.453, "c": 9.048}, "sites": [["La", "4a", 0.109, 0.0409, 0], ["Ge", "4a", 0.0677, 0.5248, 0.2286], ["S", "4a", 0.0275, 0.4024, 0.4844], ["S", "4a", 0.1728, 0.8377, 0.2982], ["S", "4a", 0.1862, 0.8395, 0.6944]], "relaxed_in": "r²SCAN", "starting_structure": "a calculated one from the Alexandria database"}, "values": {"plasma_frequency_eV": 1.08, "rms_fermi_velocity_1e5_m_per_s": 3.93, "resistivity_times_mean_free_path_1e-16_ohm_m2": 189, "lowest_plasma_frequency_eV": 0.36, "highest_plasma_frequency_eV": 1.76, "resistivity_times_mean_free_path_along_best_axis_1e-16_ohm_m2": 75.6, "resistivity_times_mean_free_path_along_worst_axis_1e-16_ohm_m2": 973}, "ground_state": {"method": "r²SCAN", "program": "dft", "energy_above_hull_meV_per_atom": 122, "magnetic_order": "none"}, "notes_on_the_results": {"notes": ["The plasma frequency is 1.76 eV along c, 0.53 along a and 0.36 along b, with a root mean square of 1.08. On their own k-mesh, these sums have 0.066 states per eV and atom at the Fermi level.", "The resistivity times λ is 75.6 × 10⁻¹⁶ Ω m² along c, 631 along a and 973 along b, with a harmonic mean of 189.", "These figures aren't quite converged: between the two densest k-meshes that were used, the lowest, the middle and the highest plasma frequency differ by 0.03, 0.02 and 0.10 eV, and their root mean square by 5%.", "A check of the slopes at some points suggests that the interpolation makes the plasma frequency about 3% too low.", "In this method it has few carriers, whose number rests on a slight overlap of the bands, so these figures are only rough.", "The remaining notes are on the crystal's structure and ground state.", "Another structure of this formula, one from Alexandria in space group P2_1/c, lies 101 meV per atom below the crystal.", "The ground state's bands, in r²SCAN, touch or overlap only slightly, and that functional can close a real gap."]}, "run_times": {"this_property": ["r²SCAN single point with band energies, 25 runs (20 atoms, 54 k-points): from 16 s (bands at 39 k-points) to 3.2 min (bands at 1,155 k-points) on 16 vCPUs (AMD EPYC), summing to 45 min.", "BoltzTraP2, band interpolation and Boltzmann transport, 5 runs (20 atoms, 4 bands): from 2 s (220 irreducible k-points) to 8 s (1,422 irreducible k-points) on 4 vCPUs (Intel Xeon), summing to 19 s.", "BoltzTraP2, band interpolation and Boltzmann transport, 2 runs (20 atoms, 4 bands): 47 s (3,850 irreducible k-points) and 6.3 min (10,395 irreducible k-points) on 32 vCPUs (Intel Xeon).", "Together these used 16 vCPU-hours."]}}